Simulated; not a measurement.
{"subject": "A step of wet etching: the Si–H bond of Si–H at a corner of a ten-atom cage cut from silicon and capped with H, as on a (111) face, attacked in water by H₂O₂ with NH₃, as an oxidant, with 3 further water molecules", "context": "The cluster is a free molecule that stands for one site of silicon, with no lattice to hold it. The etchant is met in the SC-1 clean. Clusters and etchants are crossed systematically, so this needn't be a workable etch, and one step's rate isn't a film's etch rate.", "cluster_smiles": "[SiH2]1[SiH]2[SiH2][SiH]3[SiH2][SiH]1[SiH2][Si:1]([H:2])([SiH2]2)[SiH2]3", "etchant_smiles": "[OH:3][OH:4].N", "numbered_atoms": "1 is the centre, 2 leaves it, and 3 or an atom like it attacks, and parts from 4. Protons on N, O, S and halogens are free to move, so the names are of the starting forms.", "total_charge": 0, "method": {"search": "A learned potential (OrbMol-v2), with a correction for the solvent that we fitted to DFT, searched at random for the complexes, intermediates and saddles, with protons passing directly or by way of the other molecules. It kept only paths on which the named etchant breaks the named bond, though a water may bind the centre too, and which leave the cluster's other bonds whole. So an attack by another of the molecules, on another bond or on a capping group may be faster. Most of that search ran on a quicker network that we taught to copy the potential, which then refined the lowest. All structures are closed shells, so no path by way of radicals, or of the solid's own electrons and holes, was searched.", "structures_and_vibrations": "B3LYP-D4 in PySCF, in a C-PCM continuum of water with SMD's radii (but at least 2 Å for metals), then converged the lowest candidates, followed each saddle downhill to both its ends by relaxations in short steps, and gave the vibrations, by differences of its forces. Its basis is def2-SVP on H to F, and def2-TZVP on heavier atoms without the main groups' f functions, with diffuse functions on N, chalcogens and halogens. Every structure, vibration and energy here is from DFT or beyond. ", "energies": "Final energies are single points by PySCF, in the def2-TZVPD basis with density fitting, in SMD's continuum of water at 25 °C, with SMD18's radii for Br and I and at least 2 Å for each metal. Elements past Kr have def2's scalar-relativistic core potentials, and there is no other relativity, no spin–orbit coupling and no counterpoise correction. The second continuum is C-PCM, with 1.2 times the van der Waals radii (1.32 Å for H, and at least 2.4 Å for metals) and no surface tensions. The values in a vacuum are on the same structures. There most ions with two or more negative charges don't bind their last electrons, which only the basis holds in. CCSD(T) is a composite estimate of its basis limit in a vacuum, with ωB97M-V's solvation energy added: Hartree–Fock in quadruple zeta, MP2's correlation extrapolated from triple and quadruple zeta (both by PySCF), and Psi4's DLPNO-CCSD(T) less its local MP2 in triple zeta, with its normal cut-offs, but for a tight one on pairs and looser ones on triples. The bases are jun-cc-pV(n+d)Z for H, B to F and Al to Cl, cc-pwCVnZ for the d block, and aug-cc-pwCVnZ less its highest diffuse shell for the heavier p block, with core potentials from Cu on. The d block's outer cores and the heavier p block's d shells are correlated, and other cores are frozen. On 14 small reactions of ours, the local approximation was 0.014 eV (0.6% of their mean size) from canonical CCSD(T) on average, and at most 0.04 eV (3%), and bound every complex a little too weakly.", "charges_and_bond_orders": "Charges, Wiberg's bond orders (both in intrinsic atomic orbitals) and frontier levels are ωB97M-V's in SMD. Atoms are numbered by their lines in that point's own structure, and angles are in degrees.", "free_energies": "A free energy adds to each method's energy the zero-point and thermal terms of a rigid rotor and harmonic oscillator, with Grimme's free-rotor entropy for soft modes, at 1 mol/L. Each state is the lowest arrangement that was found for it, with no symmetry number or entropy of conformers, so values are for one bond. Changes of conformer and of hydrogen bonds, the moves of protons away from an intermediate's centre or within the reactants' and products' complexes, and a metal's uptake of water are all taken to be fast.", "barriers_and_rates": "The barrier is the largest rise in free energy along the path, from the separate reactants, their complex, or any intermediate that is reached before that rise's top. B3LYP-D4, with estimated thermal terms, judges which minima off the path are so reached. But where such a minimum seemed deep enough to raise the barrier, and its way in lay within about 30 kJ/mol of that top, ωB97M-V at 25 °C settles it for all methods. Every method's barrier is along the path that is lowest by ωB97M-V, which needn't be its own lowest. Rates are Eyring's, with no tunnelling or recrossing. The continuum is that of pure water at 25 °C at every temperature, which is a rough stand-in for a hot or concentrated bath, and its own entropy is counted in the energy. Bringing molecules together costs a gas's entropy here, so a barrier from the separate reactants probably grows too fast with temperature, by roughly 15 kJ/mol in 100 K, and these rates give no reliable activation energy."}, "known_errors": "These calculations missed their check against measurements, in every method. On 31 measured rates of molecules in water, ωB97M-V's barriers are 13 kJ/mol (17%) off on average, which is over a hundredfold in rate. It orders 49 of 53 clearly different pairs of molecules' rates rightly, but its differences are about as far off as the measured ones are large. Against 19 etch rates of Si, Ge and their compounds, each taken as one site's barrier, it's 27 kJ/mol (30%) off, and orders only 16 of 21 clear pairs rightly, so it doesn't predict selectivities. Its 22 activation energies are 30 kJ/mol (51%) too low on average. No molecule tested an oxidation, fluoride's attack on Si, or any bond of Si or Ge but Si–O, and nothing tested HfO₂, ZrO₂, a low-k film or any III–V compound but AlN. For Si–Si and Si–H bonds, ωB97M-V's barriers are 4 kJ/mol (5%) off on average against five etch rates of silicon, in baths with no oxidant. In our oxidations by peroxides, ωB97M-V is on average 14 kJ/mol (about 12% of the barrier) above CCSD(T) at 100 highest saddles whose O–O is over 1.7 Å, by up to 49, but on average level with it at 292 shorter ones. So a barrier with a long O–O is probably too high, and its choice between two mechanisms with unlike O–O lengths is unreliable. The products' complex is the lowest oxidised form that was found, which may lie further steps beyond the last saddle. In our own tests, three new searches in place of the one, with an earlier and less thorough way of following them up, moved 102 barriers by 4 kJ/mol (6%) on average, 13 of them by over 10, and by at most 26. Converging and vibrating the structures again in a triple-zeta basis on every atom moved 21 smaller cases' barriers by 1.2 kJ/mol (1.4%) on average, and by at most 4. The forces leave out the grid's response. Adding it, on a finer grid, moved 34 structures' free energies by 0.3 kJ/mol on average (0.4% of a typical barrier), and by at most 3.", "separate_reactants": {"about": "The zero of every level is the cluster alone at 1 mol/L, and the etchant together with its waters at 1 mol/L, each in the continuum. That leaves out the coming together of NH₃ and H₂O₂ from a dilute bath, whose free energy is +3 kJ/mol by ωB97M-V at 1 mol/L, from three waters round each.", "cluster": {"centre": "Si8", "centre's_charge": 0.03, "centre's_neighbours": [{"atoms": "Si8–H22", "group": "H, which leaves", "length_ang": 1.492, "bond_order": 0.96, "charge": -0.08}, {"atoms": "Si8–Si7", "group": "SiH₂(Si)", "length_ang": 2.347, "bond_order": 0.99, "charge": 0.24, "angle_from_the_leaving_atom": 110}, {"atoms": "Si8–Si9", "group": "SiH₂(Si)", "length_ang": 2.347, "bond_order": 0.99, "charge": 0.24, "angle_from_the_leaving_atom": 110}, {"atoms": "Si8–Si10", "group": "SiH₂(Si)", "length_ang": 2.347, "bond_order": 0.99, "charge": 0.24, "angle_from_the_leaving_atom": 110}], "highest_filled_eV": -9.508, "lowest_empty_eV": 0.382}, "etchant_with_its_waters": {"molecules": "H₂O₂ + NH₃ + 3 H₂O", "highest_filled_eV": -10.094}}, "mechanism": "oxidation in several steps", "lowest_path_found": [{"point": "the reactants' complex", "molecules": "Si₁₀H₁₆ + H₂O₂ + NH₃ + 3 H₂O", "free_energy_at_25_C_kJ_per_mol": {"ωB97M-V": 25.3, "PBE0-D3(BJ)": 22.7, "r²SCAN-D4": 26.4, "LC-ωPBE-D3(BJ)": 22.7, "ωB97M-V in C-PCM": 36.4}, "energy_without_thermal_terms_by_ωB97M-V_kJ_per_mol": -29.1, "centre": "Si8", "centre's_charge": 0.03, "centre's_neighbours": [{"atoms": "Si8–H9", "group": "H, which leaves", "length_ang": 1.492, "bond_order": 0.96, "charge": -0.08}, {"atoms": "Si8–Si7", "group": "SiH₂(Si)", "length_ang": 2.348, "bond_order": 0.99, "charge": 0.24, "angle_from_the_leaving_atom": 110}, {"atoms": "Si8–Si10", "group": "SiH₂(Si)", "length_ang": 2.347, "bond_order": 0.99, "charge": 0.24, "angle_from_the_leaving_atom": 110}, {"atoms": "Si8–Si11", "group": "SiH₂(Si)", "length_ang": 2.347, "bond_order": 0.99, "charge": 0.24, "angle_from_the_leaving_atom": 110}]}, {"point": "saddle 1", "what": "Between the two ends of its descents, Si8–O13 forms.", "unstable_mode_per_cm": "83i", "that_mode_mostly_changes": ["Si8–O13"], "free_energy_at_25_C_kJ_per_mol": {"ωB97M-V": 62.0, "PBE0-D3(BJ)": 64.1, "r²SCAN-D4": 59.3, "LC-ωPBE-D3(BJ)": 67.2, "ωB97M-V in C-PCM": 69.9}, "energy_without_thermal_terms_by_ωB97M-V_kJ_per_mol": -0.9, "centre": "Si8", "centre's_charge": 0.19, "centre's_neighbours": [{"atoms": "Si8–H9", "group": "H, which leaves", "length_ang": 1.49, "bond_order": 0.93, "charge": -0.11}, {"atoms": "Si8–Si7", "group": "SiH₂(Si)", "length_ang": 2.41, "bond_order": 0.89, "charge": 0.14, "angle_from_the_leaving_atom": 96}, {"atoms": "Si8–Si10", "group": "SiH₂(Si)", "length_ang": 2.347, "bond_order": 0.97, "charge": 0.22, "angle_from_the_leaving_atom": 119}, {"atoms": "Si8–Si11", "group": "SiH₂(Si)", "length_ang": 2.343, "bond_order": 0.98, "charge": 0.23, "angle_from_the_leaving_atom": 117}, {"atoms": "Si8–O13", "group": "O(O)", "length_ang": 2.352, "bond_order": 0.14, "charge": -0.53, "hydrogen_bonds_accepted": 2, "angle_from_the_leaving_atom": 78}]}, {"point": "intermediate 1", "what": "an adduct", "molecules": "Si₁₀H₁₇O₂⁻ + NH₄⁺ + 3 H₂O", "free_energy_at_25_C_kJ_per_mol": {"ωB97M-V": 55.1, "PBE0-D3(BJ)": 58.5, "r²SCAN-D4": 52.9, "LC-ωPBE-D3(BJ)": 65.2, "ωB97M-V in C-PCM": 63.0}, "energy_without_thermal_terms_by_ωB97M-V_kJ_per_mol": -10.6, "centre": "Si8", "centre's_charge": 0.32, "centre's_neighbours": [{"atoms": "Si8–H9", "group": "H, which leaves", "length_ang": 1.499, "bond_order": 0.89, "charge": -0.14}, {"atoms": "Si8–Si7", "group": "SiH₂(Si)", "length_ang": 2.48, "bond_order": 0.78, "charge": 0.06, "angle_from_the_leaving_atom": 89}, {"atoms": "Si8–Si10", "group": "SiH₂(Si)", "length_ang": 2.361, "bond_order": 0.93, "charge": 0.19, "angle_from_the_leaving_atom": 122}, {"atoms": "Si8–Si11", "group": "SiH₂(Si)", "length_ang": 2.349, "bond_order": 0.96, "charge": 0.2, "angle_from_the_leaving_atom": 117}, {"atoms": "Si8–O13", "group": "O(O)", "length_ang": 1.985, "bond_order": 0.3, "charge": -0.52, "hydrogen_bonds_accepted": 2, "angle_from_the_leaving_atom": 86}]}, {"point": "saddle 2", "what": "Between the two ends of its descents, H9–O12 forms, Si8–H9 breaks, O12–O13 breaks and H35 moves from N14 to O13.", "unstable_mode_per_cm": "658i", "that_mode_mostly_changes": ["H9–O12", "O12–O13"], "free_energy_at_25_C_kJ_per_mol": {"ωB97M-V": 117.9, "PBE0-D3(BJ)": 100.1, "r²SCAN-D4": 66.7, "LC-ωPBE-D3(BJ)": 142.9, "ωB97M-V in C-PCM": 124.6}, "energy_without_thermal_terms_by_ωB97M-V_kJ_per_mol": 59.9, "centre": "Si8", "centre's_charge": 0.42, "centre's_neighbours": [{"atoms": "Si8–H9", "group": "H, which leaves", "length_ang": 1.588, "bond_order": 0.59, "charge": -0.08}, {"atoms": "Si8–Si7", "group": "SiH₂(Si)", "length_ang": 2.43, "bond_order": 0.83, "charge": 0.12, "angle_from_the_leaving_atom": 84}, {"atoms": "Si8–Si10", "group": "SiH₂(Si)", "length_ang": 2.35, "bond_order": 0.95, "charge": 0.17, "angle_from_the_leaving_atom": 117}, {"atoms": "Si8–Si11", "group": "SiH₂(Si)", "length_ang": 2.357, "bond_order": 0.93, "charge": 0.18, "angle_from_the_leaving_atom": 126}, {"atoms": "Si8–O12", "group": "O(O)", "length_ang": 1.789, "bond_order": 0.47, "charge": -0.58, "hydrogen_bonds_accepted": 1, "angle_from_the_leaving_atom": 60}], "other_changing_bonds": [{"atoms": "H9–O12", "length_ang": 1.698, "bond_order": 0.22}, {"atoms": "O12–O13", "length_ang": 1.726, "bond_order": 0.68}]}, {"point": "the products' complex", "molecules": "Si₁₀H₁₅O⁻ + NH₄⁺ + 4 H₂O", "free_energy_at_25_C_kJ_per_mol": {"ωB97M-V": -376.4, "PBE0-D3(BJ)": -379.8, "r²SCAN-D4": -384.4, "LC-ωPBE-D3(BJ)": -378.5, "ωB97M-V in C-PCM": -373.4}, "energy_without_thermal_terms_by_ωB97M-V_kJ_per_mol": -444.7, "centre": "Si8", "centre's_charge": 0.61, "centre's_neighbours": [{"atoms": "Si8–H9", "group": "H(O), which leaves", "length_ang": 2.834, "bond_order": 0, "charge": 0.37}, {"atoms": "Si8–Si7", "group": "SiH₂(Si)", "length_ang": 2.362, "bond_order": 0.93, "charge": 0.16}, {"atoms": "Si8–Si10", "group": "SiH₂(Si)", "length_ang": 2.362, "bond_order": 0.93, "charge": 0.16}, {"atoms": "Si8–Si11", "group": "SiH₂(Si)", "length_ang": 2.362, "bond_order": 0.93, "charge": 0.16}, {"atoms": "Si8–O12", "group": "O", "length_ang": 1.624, "bond_order": 0.88, "charge": -1.0, "hydrogen_bonds_accepted": 2}]}], "barrier": {"at_25_C_kJ_per_mol": {"ωB97M-V": 117.9, "PBE0-D3(BJ)": 100.1, "r²SCAN-D4": 66.7, "LC-ωPBE-D3(BJ)": 142.9, "ωB97M-V in C-PCM": 124.6}, "range_over_the_methods_kJ_per_mol": 76.2, "that_range_as_percent_of_ωB97M-V's_barrier": 65, "by_ωB97M-V_it_runs": "from the separate reactants to saddle 2", "its_parts_by_ωB97M-V_kJ_per_mol": {"energy_in_a_vacuum": 67.7, "the_continuum": -7.8, "zero_point_energy": 1.1, "thermal_enthalpy": 1.7, "minus_T_times_entropy": 55.2}, "the_same_rise_by_the_structures'_B3LYP-D4_kJ_per_mol": 113.2}, "rates": [{"celsius": 25, "barrier_by_ωB97M-V_kJ_per_mol": 117.9, "log10_of_the_rate_per_second_with_1_mol_per_L_of_etchant_with_its_parts_together": {"ωB97M-V": -7.9, "PBE0-D3(BJ)": -4.7, "r²SCAN-D4": 1.1, "LC-ωPBE-D3(BJ)": -12.2, "ωB97M-V in C-PCM": -9.0}}, {"celsius": 80, "barrier_by_ωB97M-V_kJ_per_mol": 128.3, "log10_of_the_rate_per_second_with_1_mol_per_L_of_etchant_with_its_parts_together": {"ωB97M-V": -6.1, "PBE0-D3(BJ)": -3.5, "r²SCAN-D4": 1.5, "LC-ωPBE-D3(BJ)": -9.8, "ωB97M-V in C-PCM": -7.1}}], "net_reaction": {"about": "That bond's reaction with the neutral reagent, between separate molecules in the continuum with no explicit water, each at 1 mol/L but for water, which is pure. The path's own products may differ from these, as by taking up water. Against eight measured equilibria, ωB97M-V's net reactions are 28 kJ/mol (109%) too favourable for the four in which HF replaces a borate's OH, and 6 (47%) off on average for the rest.", "smiles": "OO + [SiH2]1[SiH]2[SiH2][SiH]3[SiH2][SiH]1[SiH2][SiH]([SiH2]2)[SiH2]3 >> O + O[Si]12[SiH2][SiH]3[SiH2][SiH]([SiH2][SiH]([SiH2]3)[SiH2]1)[SiH2]2", "free_energy_at_25_C_kJ_per_mol": {"ωB97M-V": -394.9, "PBE0-D3(BJ)": -389.1, "r²SCAN-D4": -391.7, "LC-ωPBE-D3(BJ)": -395.0, "CCSD(T)": -404.4, "ωB97M-V in C-PCM": -392.3}, "energy_without_thermal_terms_by_ωB97M-V_kJ_per_mol": -412.1}, "starts_in_the_search": 8772, "series": ["Si–H on cages cut from silicon, in which what changes is the site", "Si–H at a corner of a ten-atom cage cut from silicon and capped with H, as on a (111) face with each etchant"], "structures_ang": {"the separate cluster": ["Si 2.608 -0.470 -0.555", "Si 1.339 -1.629 1.045", "Si -0.480 -2.666 -0.016", "Si -1.821 -1.046 -1.058", "Si -0.543 0.114 -2.649", "Si 1.279 1.159 -1.601", "Si 0.479 2.664 0.014", "Si -0.793 1.516 1.619", "Si 0.545 -0.113 2.651", "Si -2.605 0.468 0.556", "H 3.126 -1.426 -1.574", "H 3.776 0.179 0.103", "H 2.189 -2.660 1.708", "H -1.287 -3.418 0.986", "H 0.016 -3.638 -1.030", "H -2.979 -1.706 -1.727", "H -0.052 -0.833 -3.688", "H -1.392 1.138 -3.322", "H 2.089 1.896 -2.615", "H -0.364 3.701 -0.643", "H 1.624 3.352 0.674", "H -1.299 2.478 2.642", "H -0.253 -0.840 3.678", "H 1.694 0.539 3.339", "H -3.433 -0.253 1.562", "H -3.466 1.494 -0.097"], "the reactants' complex": ["Si -0.126 0.044 1.305", "Si 1.722 1.152 0.375", "Si 3.695 0.218 1.238", "Si 3.794 -2.066 0.701", "Si 1.931 -3.164 1.617", "Si -0.044 -2.235 0.753", "Si -0.051 -2.491 -1.580", "Si 1.798 -1.383 -2.510", "H 1.785 -1.541 -3.994", "Si 1.696 0.896 -1.957", "Si 3.769 -2.308 -1.634", "O -2.778 3.109 -0.480", "O -4.085 3.188 0.127", "N -1.228 3.828 1.547", "O -4.318 0.864 1.468", "O -2.656 0.857 -2.030", "O -3.968 -0.975 -0.511", "H -1.386 0.647 0.802", "H -0.103 0.200 2.787", "H 1.666 2.604 0.719", "H 3.728 0.391 2.717", "H 4.879 0.920 0.669", "H 5.047 -2.659 1.254", "H 1.945 -3.028 3.100", "H 1.993 -4.616 1.290", "H -1.227 -2.934 1.336", "H -1.311 -1.943 -2.153", "H 0.013 -3.940 -1.922", "H 0.443 1.485 -2.510", "H 2.847 1.621 -2.564", "H 3.850 -3.752 -1.993", "H 4.954 -1.624 -2.223", "H -2.145 3.376 0.294", "H -4.166 2.317 0.611", "H -0.231 3.831 1.318", "H -1.461 4.771 1.867", "H -1.344 3.207 2.351", "H -4.178 0.134 0.809", "H -3.571 0.791 2.082", "H -2.630 1.661 -1.454", "H -1.729 0.655 -2.227", "H -3.430 -0.389 -1.104", "H -3.388 -1.719 -0.290"], "saddle 1": ["Si 3.809 2.307 -1.001", "Si 2.668 0.294 -1.380", "Si 2.890 -1.107 0.489", "Si 2.087 -0.027 2.410", "Si 3.251 1.986 2.715", "Si 2.854 3.364 0.860", "Si 0.537 3.554 0.520", "Si -0.679 1.503 0.171", "H -2.024 2.134 0.048", "Si 0.388 0.714 -1.764", "Si -0.210 0.422 2.196", "O -3.193 -0.348 0.612", "O -2.061 -0.341 -0.301", "N -1.076 -2.796 -0.089", "O -3.158 -0.917 -2.636", "O -4.470 -2.841 0.319", "O -3.042 -3.563 -2.042", "H 3.691 3.173 -2.209", "H 5.260 2.044 -0.781", "H 3.241 -0.393 -2.576", "H 2.120 -2.365 0.260", "H 4.318 -1.489 0.676", "H 2.303 -0.915 3.593", "H 2.772 2.645 3.964", "H 4.709 1.725 2.880", "H 3.507 4.691 1.072", "H 0.357 4.482 -0.642", "H -0.010 4.296 1.700", "H 0.273 1.745 -2.837", "H -0.209 -0.539 -2.298", "H -0.945 -0.857 2.387", "H -0.593 1.317 3.328", "H -3.689 0.447 0.352", "H -1.437 -1.776 -0.120", "H -0.076 -2.831 -0.313", "H -1.613 -3.336 -0.790", "H -1.222 -3.198 0.842", "H -4.072 -0.599 -2.603", "H -2.749 -0.642 -1.757", "H -4.065 -3.203 -0.495", "H -4.062 -1.953 0.414", "H -3.259 -4.166 -2.768", "H -3.122 -2.642 -2.405"], "intermediate 1": ["Si 3.800 2.278 -0.993", "Si 2.651 0.267 -1.352", "Si 2.857 -1.114 0.532", "Si 2.081 0.000 2.444", "Si 3.250 2.016 2.702", "Si 2.806 3.358 0.833", "Si 0.479 3.416 0.477", "Si -0.808 1.320 0.161", "H -2.058 2.145 0.086", "Si 0.378 0.688 -1.780", "Si -0.222 0.436 2.257", "O -3.112 -0.306 0.652", "O -1.970 -0.235 -0.248", "N -1.057 -2.830 -0.174", "O -3.146 -0.841 -2.628", "O -4.402 -2.830 0.390", "O -3.079 -3.499 -2.050", "H 3.701 3.118 -2.223", "H 5.249 2.012 -0.758", "H 3.230 -0.440 -2.535", "H 2.070 -2.365 0.321", "H 4.281 -1.518 0.715", "H 2.316 -0.871 3.635", "H 2.788 2.686 3.953", "H 4.711 1.758 2.856", "H 3.437 4.700 1.022", "H 0.295 4.348 -0.688", "H -0.072 4.194 1.639", "H 0.293 1.804 -2.768", "H -0.155 -0.523 -2.469", "H -0.933 -0.833 2.590", "H -0.570 1.410 3.334", "H -3.689 0.410 0.327", "H -1.344 -1.813 -0.143", "H -0.070 -2.911 -0.437", "H -1.660 -3.300 -0.880", "H -1.197 -3.260 0.745", "H -4.050 -0.496 -2.573", "H -2.711 -0.555 -1.782", "H -4.060 -3.189 -0.453", "H -3.964 -1.958 0.471", "H -3.199 -4.099 -2.800", "H -3.146 -2.576 -2.408"], "saddle 2": ["Si -1.898 0.985 -3.540", "Si -2.279 0.437 -1.291", "Si -2.348 -1.896 -1.076", "Si -0.337 -2.836 -1.832", "Si 0.010 -2.229 -4.070", "Si 0.179 0.105 -4.180", "Si 1.818 0.817 -2.645", "Si 1.524 0.273 -0.296", "H 2.833 1.151 -0.101", "Si -0.548 1.337 0.018", "Si 1.452 -2.073 -0.510", "O 2.272 0.415 1.323", "O 1.568 -0.422 2.658", "N 0.544 1.552 4.279", "O 2.065 3.025 2.346", "O -2.163 0.677 3.932", "O -0.924 -1.485 2.792", "H -1.903 2.468 -3.694", "H -2.990 0.444 -4.399", "H -3.586 1.010 -0.849", "H -2.557 -2.263 0.356", "H -3.501 -2.452 -1.839", "H -0.425 -4.324 -1.723", "H -1.110 -2.726 -4.920", "H 1.263 -2.866 -4.566", "H 0.488 0.522 -5.582", "H 1.932 2.302 -2.799", "H 3.127 0.277 -3.135", "H -0.979 1.345 1.442", "H -0.400 2.771 -0.378", "H 1.390 -2.784 0.799", "H 2.715 -2.526 -1.168", "H -0.485 1.402 4.213", "H 2.278 -1.068 2.797", "H 1.023 0.729 3.837", "H 0.825 1.658 5.258", "H 0.840 2.379 3.732", "H 2.184 2.139 1.929", "H 1.773 3.602 1.625", "H -2.599 1.196 3.239", "H -1.809 -0.120 3.463", "H -1.257 -1.801 1.939", "H -0.009 -1.146 2.615"], "the products' complex": ["Si -2.918 0.907 -3.436", "Si -3.226 -0.946 -2.032", "Si -4.600 -0.318 -0.237", "Si -3.571 1.408 0.975", "Si -3.262 3.250 -0.446", "Si -1.879 2.638 -2.240", "Si 0.191 1.890 -1.417", "Si -0.036 0.030 0.019", "H 1.744 -0.362 2.189", "Si -1.144 -1.656 -1.209", "Si -1.485 0.675 1.769", "O 1.401 -0.478 0.582", "O 1.994 -0.384 3.161", "N 2.387 -2.941 0.643", "O 3.671 0.537 -0.265", "O 5.651 -0.841 0.997", "O 4.076 -2.197 2.832", "H -2.075 0.522 -4.604", "H -4.233 1.370 -3.964", "H -3.880 -2.049 -2.798", "H -5.925 0.135 -0.744", "H -4.835 -1.490 0.654", "H -4.448 1.803 2.116", "H -4.579 3.726 -0.957", "H -2.641 4.374 0.312", "H -1.682 3.814 -3.139", "H 1.067 1.546 -2.576", "H 0.853 3.020 -0.700", "H -1.353 -2.862 -0.354", "H -0.297 -2.092 -2.359", "H -1.706 -0.467 2.704", "H -0.870 1.774 2.571", "H 2.787 0.157 0.028", "H 3.392 -1.524 3.058", "H 3.056 -2.876 1.441", "H 1.683 -3.661 0.832", "H 1.922 -1.977 0.544", "H 4.958 -0.315 0.517", "H 3.692 0.418 -1.226", "H 2.253 0.524 3.377", "H 6.270 -0.184 1.349", "H 4.708 -1.712 2.250", "H 2.891 -3.185 -0.215"]}, "run_times": ["search by a learned potential (OrbMol-v2) plus a model of solvation (43 atoms): 845 s on 32 vCPUs (Intel Xeon).", "convergence of saddles, with the descents to their ends, by B3LYP-D4 in C-PCM water, in PySCF, 3 runs (43 atoms): 1,853 to 5,101 s each on 32 vCPUs (AMD EPYC).", "relaxation of the lowest candidates by B3LYP-D4 in C-PCM water, in PySCF, 3 runs (43 atoms): 1,768 to 2,518 s each on 32 vCPUs (AMD EPYC, Intel Xeon).", "vibrations by B3LYP-D4 in C-PCM water, in PySCF, 17 runs (26 to 43 atoms): 543 to 2,812 s each on 32 vCPUs (AMD EPYC, Intel Xeon).", "def2-TZVPD single points in PySCF, in four functionals in SMD water, and in ωB97M-V also in C-PCM and a vacuum, 7 runs (43 atoms): 939 to 2,359 s each on 16 vCPUs (AMD EPYC, Intel Xeon).", "search by a learned potential (OrbMol-v2) plus a model of solvation, 3 runs (17 to 27 atoms): 37 to 508 s each on 16 vCPUs (AMD EPYC).", "relaxation of the lowest candidates by B3LYP-D4 in C-PCM water, in PySCF, 2 runs (26 to 27 atoms): 52 to 78 s each on 16 vCPUs (AMD EPYC).", "relaxation of the lowest candidates by B3LYP-D4 in C-PCM water, in PySCF, 3 runs (3 to 17 atoms): 17 to 174 s each on 4 vCPUs (AMD EPYC).", "vibrations by B3LYP-D4 in C-PCM water, in PySCF (17 atoms): 131 s on 16 vCPUs (Intel Xeon).", "search by a learned potential (OrbMol-v2) plus a model of solvation, 2 runs (3 to 4 atoms): 10 to 60 s each on 4 vCPUs (AMD EPYC).", "vibrations by B3LYP-D4 in C-PCM water, in PySCF, 2 runs (3 to 4 atoms): 7 to 13 s each on 4 vCPUs (AMD EPYC).", "def2-TZVPD single points in PySCF, in four functionals in SMD water, and in ωB97M-V also in C-PCM and a vacuum, 4 runs (3 to 26 atoms): 18 to 874 s each on 4 vCPUs (AMD EPYC).", "def2-TZVPD single points in PySCF, in four functionals in SMD water, and in ωB97M-V also in C-PCM and a vacuum (27 atoms): 598 s on 8 vCPUs (AMD EPYC)."]}